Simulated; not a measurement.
{"reaction": "AlH2Br → AlHBr + H", "what": "Loss of H from bromodihydridoaluminium as a radical, in the gas", "about": "Each species is calculated as one uncharged molecule in vacuum, in its lowest form found, whatever its form in a real solid, liquid or vapour. Molecules are chosen to fill series, and some have never been made.", "series": ["Loss of H from MH2Br as a radical, in the gas", "Loss of X from AlBrX2 as a radical, in the gas", "Loss of H from AlH2Z as a radical, in the gas", "Loss of H from AlHₙBr₃₋ₙ as a radical, in the gas"], "method": {"program": "The DFT code, in Gaussian basis sets, with all electrons and scalar relativity (X2C).", "structures": "Shapes, conformers and spins were searched with the learned potential OrbMol-v2. The lowest few of each spin were then relaxed in PBE0-D3(BJ), which also gave the harmonic vibrations. That used x2c-TZVPPall on C and H, and the energies' basis on other atoms.", "energies": "Single points on those structures, each with a search for lower electronic states, in x2c-TZVPPall (quadruple zeta from K on) with added diffuse functions, and with no counterpoise correction. Open shells are unrestricted, and so is a singlet where that lowers it. Each species has the spin that is lowest in ωB97M-V, which is the main method. ωB97M(2) is a double hybrid.", "CCSD(T)": "On restricted Hartree–Fock orbitals, in x2c-TZVPPall, plus MP2's change on going to x2c-QZVPPall with added diffuse functions. Hf to Hg instead have cc-pwCVTZ-PP and cc-pwCVQZ-PP, with core potentials. The valence is correlated, with any shells just under it, and the rest is frozen. It isn't extrapolated to a complete basis.", "thermal_terms": "An ideal gas at 1 bar, of rigid rotors with PBE0-D3(BJ)'s unscaled harmonic vibrations. The entropy of modes under about 100 cm⁻¹ is damped by Grimme's formula. Only one conformer counts, so entropies and free energies of floppy molecules are rough. All the methods share these terms, and the spin–orbit shift.", "charges_and_bond_orders": "Intrinsic charges and spin populations come from the DFT code's own form of intrinsic atomic orbitals, and bond orders are Wiberg–Mayer indices in similar orbitals.", "spin_orbit_coupling": "Only degenerate radicals' first-order lowering is counted, from their PBE0 orbitals, or for a free atom from the DFT code's built-in PBE atom."}, "check_against_measurements": "This reaction counts as unchecked, as the check had too few cases like it. On 36 measured main-group bond enthalpies (nearly all to H, halogens or alkyls, and none of them to Ga or In), ωB97M-V is off by a mean of 10 kJ/mol (3.1%), and passes the marks that were set beforehand.", "check_of_the_search": "Of 139 random reactions that were searched again, with 2.5 times the effort and other random starts, 0 of 263 species and 2 of 32 saddles came out over 4 kJ/mol lower. The largest fall in a barrier was 41 kJ/mol (13%). The reaction enthalpies moved by a mean of 0.1 kJ/mol (0.04%). That leaves out 1 whose repeat hadn't ended.", "products_less_reactants": {"enthalpy_at_298_K_kJ_per_mol": {"ωB97M-V": 353.1, "PBE0-D3(BJ)": 327.4, "r²SCAN-D4": 330.9, "ωB97M(2)": 350.1, "CCSD(T)": 350.3}, "agreement": "The 5 values agree on its sign. They span 26 kJ/mol, or 7% of ωB97M-V's.", "its_parts_kJ_per_mol": {"ωB97M-V electronic energy": 368.2, "spin–orbit shift": 0.0, "PBE0-D3(BJ) zero-point energy": -20.5, "heating to 298 K": 5.5}, "PBE0-D3(BJ)_entropy_at_298_K_J_per_mol_K": 120, "ωB97M-V_Gibbs_energy_at_1_bar_kJ_per_mol": {"298 K": 317, "500 K": 293, "700 K": 267}, "D3(BJ)_dispersion's_part_of_PBE0's_value_kJ_per_mol": 0.6}, "the_broken_bond_in_PBE0-D3(BJ)": {"ligand": "H", "distances_Å": {"Al–H": 1.574}, "bond_order": 0.9, "relaxed_force_constant_N_per_m": 220, "ligand's_intrinsic_charge_e": -0.23, "ligand's_Bader_charge_e": -0.72, "electronic_energy_to_part_the_unrelaxed_fragments_kJ_per_mol": 342, "their_relaxation_afterwards_kJ_per_mol": {"the rest": -1, "the ligand": 0}}, "ceilings_on_the_rate": {"method": "A rough ceiling, as no path was searched: the equilibrium constant, times the rate at which the two products would rejoin if every collision of hard spheres 5 Å across did so, and at most kT/h. A barrier to rejoining, a change of spin or the need to line up makes the real rate lower, perhaps by powers of ten. It's the forward rate alone, in the high-pressure limit, so a small molecule at a reactor's pressure can be far slower, and a surface far faster. The rates aren't checked against measurements, and an error of 10 kJ/mol changes one 8-fold at 300 °C. The methods share their entropies, whose error can be tenfold too, and isn't in the spread.", "200 °C": {"log10_of_the_rate_per_s": {"ωB97M-V": -22.1, "PBE0-D3(BJ)": -19.3, "r²SCAN-D4": -19.6, "ωB97M(2)": -21.8, "CCSD(T)": -21.8}, "spread_across_methods_in_powers_of_ten": 2.8, "in_ωB97M-V": {"set_by": "the products' parting", "ΔH_kJ_per_mol": 355, "log10_of_the_prefactor_of_exp(−ΔH/RT)_per_s": 17.1}}, "300 °C": {"log10_of_the_rate_per_s": {"ωB97M-V": -15.3, "PBE0-D3(BJ)": -13.0, "r²SCAN-D4": -13.3, "ωB97M(2)": -15.0, "CCSD(T)": -15.0}, "spread_across_methods_in_powers_of_ten": 2.3, "in_ωB97M-V": {"set_by": "the products' parting", "ΔH_kJ_per_mol": 356, "log10_of_the_prefactor_of_exp(−ΔH/RT)_per_s": 17.1}}, "400 °C": {"log10_of_the_rate_per_s": {"ωB97M-V": -10.5, "PBE0-D3(BJ)": -8.5, "r²SCAN-D4": -8.8, "ωB97M(2)": -10.3, "CCSD(T)": -10.3}, "spread_across_methods_in_powers_of_ten": 2.0, "in_ωB97M-V": {"set_by": "the products' parting", "ΔH_kJ_per_mol": 356, "log10_of_the_prefactor_of_exp(−ΔH/RT)_per_s": 17.1}}}, "species": [{"species": "AlH2Br", "name": "bromodihydridoaluminium", "formula": "H2AlBr", "spin": "singlet", "starts_relaxed": {"by the learned potential": 16, "by DFT, until clearly higher": 3}, "in_PBE0-D3(BJ)": {"bonds_to_the_centre": [{"ligand": "H", "count": 2, "distances_Å": {"Al–H": 1.574}, "bond_order": 0.9, "relaxed_force_constant_N_per_m": 220, "ligand's_intrinsic_charge_e": -0.23}, {"ligand": "Br", "count": 1, "distances_Å": {"Al–Br": 2.252}, "bond_order": 1.05, "relaxed_force_constant_N_per_m": 211, "ligand's_intrinsic_charge_e": -0.31}], "angles_degrees": {"Br–Al–H": [118], "H–Al–H": [125]}, "centre's_charge_e": {"intrinsic": 0.77, "Bader": 2.24}, "dipole_moment_D": 1.18, "highest_filled_level_eV": -8.26, "orbital_gap_eV": 6.51, "zero_point_energy_kJ_per_mol": 36.9, "entropy_at_298_K_J_per_mol_K": 265, "strongest_harmonic_infrared_bands_[cm⁻¹,km/mol]": [[484, 45], [588, 175], [767, 300], [1951, 96], [1969, 196]], "atoms_Å": "Al 0.000 0.000 0.000; H -0.291 -0.179 -1.537; H 1.069 0.984 0.606; Br -1.204 -1.245 1.440"}}, {"species": "AlHBr", "name": "bromohydridoaluminium", "formula": "HAlBr", "spin": "doublet", "⟨S²⟩_in_ωB97M-V": 0.752, "starts_relaxed": {"by the learned potential": 8, "by DFT, until clearly higher": 3}, "in_PBE0-D3(BJ)": {"bonds_to_the_centre": [{"ligand": "H", "count": 1, "distances_Å": {"Al–H": 1.602}, "bond_order": 0.91, "relaxed_force_constant_N_per_m": 187, "ligand's_intrinsic_charge_e": -0.21}, {"ligand": "Br", "count": 1, "distances_Å": {"Al–Br": 2.27}, "bond_order": 1.1, "relaxed_force_constant_N_per_m": 193, "ligand's_intrinsic_charge_e": -0.31}], "angles_degrees": {"Br–Al–H": [116]}, "centre's_charge_e": {"intrinsic": 0.51, "Bader": 1.48}, "centre's_intrinsic_spin_population": 0.8, "dipole_moment_D": 1.48, "highest_filled_level_eV": -6.08, "orbital_gap_eV": 3.31, "zero_point_energy_kJ_per_mol": 16.4, "entropy_at_298_K_J_per_mol_K": 270, "strongest_harmonic_infrared_bands_[cm⁻¹,km/mol]": [[396, 47], [536, 97], [1809, 160]], "atoms_Å": "Al 0.000 0.000 0.000; H 1.205 -1.053 -0.066; Br -0.413 0.903 2.041"}}, {"species": "H", "name": "hydrogen atom", "formula": "H", "smiles": "[H]", "spin": "doublet", "⟨S²⟩_in_ωB97M-V": 0.75}], "run_times": ["search over shapes, conformers and spins, with the learned potential OrbMol-v2, 2 runs (3 to 4 atoms): 11 to 12 s each on 4 vCPUs (Intel Xeon).", "PBE0-D3(BJ) relaxations and vibrations, in the DFT code, 3 runs (1 to 4 atoms): 4 to 67 s each on 4 vCPUs (AMD EPYC, Intel Xeon).", "single points in four functionals, with PBE0's charges and bond orders, in the DFT code, 3 runs (1 to 4 atoms): 7 to 30 s each on 4 vCPUs (AMD EPYC, Intel Xeon).", "CCSD(T) in a triple-zeta basis, and MP2 in a quadruple-zeta one, in the DFT code, 3 runs (1 to 4 atoms): 2 to 13 s each on 4 vCPUs (AMD EPYC).", "PBE0-D3(BJ) single points of the two unrelaxed fragments, in the DFT code (3 atoms): 7 s on 4 vCPUs (AMD EPYC)."]}